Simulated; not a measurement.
{"formula": "K2AmF7", "space_group": "C2/c", "property": "refractive index and optical absorption", "method": {"name": "r²SCAN by independent particles, moved to HSE06's gap, without excitons, local fields, phonons or spin–orbit coupling", "program": "dft", "known_error": "We have no test on magnets, and in our tests on 54 other crystals with direct gaps over 1.2 eV, it missed the refractive index measured below the gap by 3% on average."}, "notes": ["Spin–orbit coupling, which is left out, splits a partly filled f shell, and may change the gap and this spectrum markedly.", "The onsets share the error of HSE06's gap. We have no test on such magnets, and in our tests on four magnetic dioxides of actinides HSE06 missed the measured gap by 0.3 eV on average.", "Coordinates of k are in the reciprocal axes of the conventional cell.", "The remaining notes are on the crystal's structure and ground state.", "Nearly all the compounds of Am from which the hull is built are copies of like elements' compounds, so a missing competing phase is likelier than usual.", "A partly filled 5f shell has several states in r²SCAN, and a calculation can end in one that is up to 0.1 eV per atom above the lowest, with another gap and another ranking of the magnetic orders. In our tests against measurement, r²SCAN bound trivalent americium too weakly, by about 0.8 eV for each Am atom, and tetravalent by 0.4. So it can make americium divalent where it really isn't.", "r²SCAN puts the filled 5f levels of americium too high and the empty ones too low, so the real gap may be much wider than r²SCAN's, as it was by 1.5 to 2 eV in our tests of three dioxides.", "r²SCAN can choose the wrong magnetic order, or give one to a crystal that really has none."], "caution": "Some of these results are doubtful; see the notes after them.", "structure": {"cell": {"a": 13.586, "b": 6.683, "c": 8.01, "beta": 125.37}, "sites": [["K", "8f", 0.1746, 0.0143, 0.2415], ["Am", "4e", 0, 0.5301, 0.25], ["F", "4e", 0, 0.85, 0.25], ["F", "8f", 0.0795, 0.373, 0.072], ["F", "8f", 0.1074, 0.2721, 0.4264], ["F", "8f", 0.181, 0.392, 0.8683]], "relaxed_in": "r²SCAN", "starting_structure": "a guess, made by putting other elements into another crystal's structure, with its cell estimated from like compounds, by learned potentials and a fit to DFT's volumes"}, "values": {"refractive_index_at_long_wavelengths": 1.75, "electronic_permittivity": 3.06, "refractive_index_at_589_nm": 1.91, "refractive_index_at_589_nm_by_polarisation": {"at 22° from c": 1.87, "along b": 1.92, "at 57° from a": 1.93}, "birefringence_at_long_wavelengths": 0.067, "birefringence_at_589_nm": 0.055, "abbe_number": null, "onset_of_direct_absorption_at_1_per_μm_eV": 2.38, "onset_above_band_gap_eV": 0.05, "onset_of_direct_absorption_at_10_per_μm_eV": 2.55, "direct_absorption_at_589_nm_per_μm": 0, "efficiency_of_an_ideal_solar_cell_0.5_μm_thick_by_direct_absorption_percent": 14.4}, "ground_state": {"method": "r²SCAN", "program": "dft", "energy_above_hull_meV_per_atom": 18, "magnetic_order": "ferromagnetic"}, "notes_on_the_results": {"notes": ["Every transition is moved up by 1.20 eV, which makes the least direct gap 2.38 eV, as in HSE06. The band gap in HSE06 is 2.33 eV, and without phonons nothing is absorbed between the two.", "The transition across r²SCAN's least direct gap, at a point near k = (0.3, 0.5, −0.49), is weak: its Kane energy 2|p|²/m is 0.02 eV, as a mean over polarisations. Several states lie at each end, and the Kane energy is summed over those at one end. No transition at that point up to 3.0 eV higher has a mean Kane energy of 1 eV.", "The polarisations' onsets lie close together: their spread, from where one reaches 1 per μm to where all do, is 0.06 eV.", "Up to 9 eV, the mean ε₂, smoothed by 0.1 eV, has peaks of 1.3 at 2.6 eV, 1.5 at 3.0 eV, 3.0 at 5.3 eV and 0.83 at 7.0 eV.", "The mean index rises by 0.2524 from 656 to 486 nm, for an Abbe number of 3.6, which doesn't count, since the crystal absorbs at or near those wavelengths.", "Sunlight (AM1.5G) offers 8.4 mA/cm² above the band gap of 2.33 eV, of which a film 500 nm thick on a mirror, with no reflection at its front, absorbs 7.7. With only the radiative loss of a perfect absorber with that gap, a film's efficiency would be 14.4%. That is as uncertain as the absorption near the edge.", "The shift exceeds the gap that it corrects, so the strength of the absorption near the edge is uncertain. Where that absorption is strong, the index is uncertain too, even at long wavelengths. In a magnet one shift for all transitions is crude, and those within an ion's own shell, which colour many such crystals, are missing. With Am, spin–orbit coupling could lower the edge by anything from almost nothing to about 1.2 eV, and no value from this spectrum is corrected for that. If p, d or f levels of Am form a band edge, spin–orbit coupling mixes them, which can brighten a weak or forbidden transition, though not one that parity forbids. r²SCAN misplaces the f levels of Am, so the transitions from or to them are unreliable.", "The remaining notes are on the crystal's structure and ground state.", "The ground state's moments on americium are the spins alone, without the orbital moments that spin–orbit coupling brings. The real moments on americium, and their order, may be quite different, or they may vanish."]}, "run_times": {"this_property": ["HSE06 single point with band energies, 2 runs (20 atoms, 3×3×3 k-mesh, bands at 6 k-points, spin-polarised): 6.6 to 9.6 min each on 16 vCPUs (Intel Xeon).", "PBEsol+U single point, 2 runs (20 atoms, 16 k-points, spin-polarised): 34 to 44 s each on 4 vCPUs (Intel Xeon).", "PBEsol+U search for the lowest filling of the orbitals (20 atoms, 16 k-points, spin-polarised, light settings): 3.2 min on 4 vCPUs (Intel Xeon).", "r²SCAN single point with independent-particle optics, 2 runs (20 atoms, 144 k-points, spin-polarised): 95 s (1 k-point for the optics, 51 empty bands) and 10 min (87 empty bands, k·p interpolation between the k-points) on 16 vCPUs (Intel Xeon).", "Together these used 7.7 vCPU-hours."]}}